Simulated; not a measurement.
{"formula": "BaAg4", "space_group": "Fmmm", "property": "electric field gradients and quadrupole couplings", "method": {"name": "r²SCAN", "program": "dft", "known_error": "In our tests on 74 crystals, 83 quadrupole couplings of various elements lay typically 10% from the measured ones, and within 25% four times in five, though small ones can be far off."}, "caution": "Some of these results are doubtful; see the notes after them.", "structure": {"cell": {"a": 6.662, "b": 6.685, "c": 11.208}, "sites": [["Ba", "4a", 0, 0, 0], ["Ag", "8f", 0.25, 0.25, 0.25], ["Ag", "8i", 0, 0, 0.3791]], "relaxed_in": "r²SCAN", "starting_structure": "a calculated one from the Alexandria database"}, "values": {"sites": null}, "ground_state": {"method": "r²SCAN", "program": "dft", "energy_above_hull_meV_per_atom": 34, "magnetic_order": "none"}, "notes_on_the_results": {"notes": ["The gradients are for atoms at rest. Vzz is the tensor's principal value of largest size, in 10²¹ V/m², and η its asymmetry. C_Q is the size of eQVzz/h, for ¹³⁷Ba, which has spin 3/2 and Q = +236 mb (Stone, IAEA, INDC(NDS)-0833, 2021). A site's number counts its element's sites in the structure's order. None is given as a value, since a gradient at Ba didn't settle.", "The gradient at Ba didn't settle, since its Vzz of about −0.15 changes by 0.06 on a coarser mesh of k-points.", "Vzz at other sites: Ag1 +5.59, Ag2 −7.02.", "At another element's site that isn't called unsure, a coarser mesh of k-points may change the gradient by up to a quarter, or by 0.04 × 10²¹ V/m² where it is small.", "The remaining notes are on the crystal's structure and ground state.", "The crystal's relaxation moved far from the starting structure.", "The crystal's structure is within 0.1 Å of space group I4/mmm.", "The crystal's relaxation began in space group C2/m with 5 atoms in the primitive cell, and ended within 0.03 Å of the higher symmetry of space group Fmmm."]}, "run_times": {"this_property": ["r²SCAN single point with electric field gradients, 2 runs (5 atoms): 15 s (1,440 k-points) and 23 s (3,200 k-points) on 16 vCPUs (AMD EPYC)."]}}